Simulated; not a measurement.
{"step": "AlHI2* → AlI2* + H*", "face": "Cu(111)", "about": "Part of a network of reactions for the thermal atomic layer deposition of Cu on itself. The slab was cut from the crystal at rev-vdW-DF2's lattice (a = 3.608 Å), and is 6.2 Å thick, with its lowest 50% of atoms held. In rev-vdW-DF2's tests of this slab with Cl, CO and an adatom, a finer k-mesh than the energies' moved an energy of adsorption by up to 0.02 eV (1.4%), a wider cell (where the site was the same) by 0.03 eV (2.2%), and more held layers by 0.04 eV (3.0%), where the percentages are of those energies' mean size.", "method": "Plane-wave PAW DFT in our DFT code. rev-vdW-DF2 made the structures and vibrations, from starts that learned potentials proposed, and r²SCAN+rVV10, optB88-vdW and RPBE are single points on those structures. optB88-vdW is close kin to rev-vdW-DF2, so their agreement shows little, and RPBE has no dispersion, so it binds large fragments too weakly. A star marks what is adsorbed. Each fragment is alone in its cell on a clean face, where a film that grows is crowded and rough. Energies are electronic, with no zero-point energy unless they say so. The slab is Cu64, with its lowest 32 atoms held, in a cell of 0.90 nm² by 22.5 Å, with a dipole correction. Its k-mesh is 2×2 shifted for structures and 4×4 shifted for energies, which are extrapolated from a Gaussian smearing of 0.2 eV. Each energy had a search for lower electronic states. rev-vdW-DF2's also tested for a magnet, and the other methods have spin only where it found one. Wavenumbers are with the slab held still, so by the reduced mass the stretch of a bond to one of its atoms is too low, by up to about half where that atom is much the lighter. Reactants and products are each at their lowest found, and apart, from runs that aren't among those timed here. Free molecules and solids were relaxed in rev-vdW-DF2 too, in cells and meshes of their own, and each method has one cutoff for them and the slab. Atoms count as bonded within 1.22 times the sum of their covalent radii plus 0.1 Å, and hollows of different stacking aren't told apart.", "search": "The learned potential PET-MAD began 18 scans and 40 guesses with the bonds half made, and refined the lowest, which it also tried at 24 other places. Another learned potential climbed from 32 copies of the lowest tops. DFT tried 3 of the lowest paths, and a lower one may exist. Moves between sites and conformers are taken to be faster than the step. One calculator jumped between all these structures, which is the likely cause of any warning on its trajectory's energy.", "known_errors": ["Against 15 barriers of small molecules on Ru, Rh, Ir and NiAl, derived from measurements (three are those of functionals that match molecular beams, one of them RPBE), the mean absolute error was 0.41 eV (46% of the mean size) in rev-vdW-DF2, 0.50 (55%) in r²SCAN+rVV10, 0.35 (39%) in optB88-vdW and 0.16 (18%) in RPBE. On average rev-vdW-DF2 put the 7 from the gas 0.56 eV (77%) too low, the 5 splittings on the surface 0.29 eV (31%) too low and the 3 recombinations 0.28 eV (22%) too high. In rev-vdW-DF2, 29 differences between them of over 0.2 eV (0.87 on average) were 58% off, and 86% had the right sign. So rev-vdW-DF2 missed our pass mark (0.2 eV and 25%, with differences under 50% off and 85% right in sign). RPBE met it. Trends between faces are barely tested. No measured case had a halogen, a precursor or a large ligand, or was on Mo or a silicide.", "In all 26 whole reactions that were checked against tabulated enthalpies (of metal halides, carbonyls and RuO₄), all four methods put the way from the gaseous precursor to the film too far uphill, by a mean 1.6 to 1.9 eV a molecule (47% to 57% of the mean size). Their spread doesn't show this error, and how it's shared among the steps is unknown.", "A random 162 steps were searched again on PET-MAD alone, about three times as hard and from another seed. In rev-vdW-DF2 its top was over 0.1 eV lower (about 14% of a typical barrier) in 24, and that much higher in 11. Only 10 of the lower ones were converged saddles that lead to the products, and those were at most 0.5 eV lower.", "As a test of the program alone, VASP made r²SCAN+rVV10 single points on the same structures for 1099 steps of smaller fragments without spin. Its barriers differed from our DFT code's by a mean 0.004 eV (0.6% of their mean size), and by at most 0.03."], "outcome": "The top is a saddle that was converged on DFT's forces, with a negative curvature along its mode. DFT relaxations from its two sides gave the structures before and after it. Those could stop at 0.05 eV/Å, so either may be a shelf and no true minimum.", "top_above_the_reactants_eV": {"rev-vdW-DF2": 0.28, "r²SCAN+rVV10": 0.31, "optB88-vdW": 0.3, "RPBE": 0.01, "range": "0.30 eV, 133% of their mean size (0.03 eV without RPBE)"}, "top_above_the_free_molecule_eV": {"rev-vdW-DF2": -1.94, "r²SCAN+rVV10": -2.44, "optB88-vdW": -1.86, "RPBE": -0.91, "range": "1.53 eV, 86% of their mean size (0.58 eV without RPBE)", "signs": "agree"}, "reaction_energy_eV": {"rev-vdW-DF2": 0.12, "r²SCAN+rVV10": 0.13, "optB88-vdW": 0.13, "RPBE": -0.18, "range": "0.31 eV, 221% of their mean size (0.01 eV without RPBE)", "signs": "differ, but only by RPBE's"}, "rates": {"about": "By transition-state theory, at kT/h over the highest in free energy of the top and the two sides, with no tunnelling, diffusion or count of equivalent paths. Where two fragments meet, a constant is per site, and is to be multiplied by both coverages. The adsorbate's atoms vibrate harmonically on a rigid slab, with imaginary modes and those under 50 cm⁻¹ raised to that, which understates the entropy of what is loosely bound.", "°C": [200, 300, 400], "forward": {"rev-vdW-DF2_zero_point_change_to_the_top_eV": -0.05, "rev-vdW-DF2_prefactor_over_the_top_at_300_°C_per_s": "5.5e+12", "log10_rate_constant_per_s": {"rev-vdW-DF2": [10.2, 10.7, 11.0], "r²SCAN+rVV10": [10.0, 10.5, 10.9], "optB88-vdW": [10.1, 10.6, 10.9], "RPBE": [13.0, 13.1, 13.1], "range": [3.0, 2.6, 2.2], "range_without_RPBE": [0.2, 0.2, 0.1]}}, "backward": {"rev-vdW-DF2_zero_point_change_to_the_top_eV": -0.05, "rev-vdW-DF2_prefactor_over_the_top_at_300_°C_per_s": "9.6e+12", "log10_rate_constant_per_s": {"rev-vdW-DF2": [11.7, 12.0, 12.2], "r²SCAN+rVV10": [11.6, 11.9, 12.1], "optB88-vdW": [11.7, 12.0, 12.2], "RPBE": [11.3, 11.7, 12.0], "range": [0.4, 0.3, 0.2], "range_without_RPBE": [0.1, 0.1, 0.1]}}, "from_the_gas": {"about": "Of an ideal gas that is trapped at every collision, and then either leaves or takes this step, on 15 sites a nm².", "collisions_per_site_and_s_at_10_Pa": [4800.0, 4400.0, 4000.0], "log10_chance_per_collision": {"rev-vdW-DF2": [0.0, 0.0, 0.0], "r²SCAN+rVV10": [0.0, 0.0, 0.0], "optB88-vdW": [0.0, 0.0, 0.0], "RPBE": [0.0, 0.0, 0.0], "range": [0.0, 0.0, 0.0], "range_without_RPBE": [0.0, 0.0, 0.0]}}}, "in_rev-vdW-DF2": {"apart": {"AlHI2*": "Al to 3 Cu; I to 3 Cu (×2)", "AlI2*": "Al to 3 Cu; I to 3 Cu", "H*": "H to 3 Cu"}, "along_the_path": {"before": {"eV_against_the_top_on_the_structures_mesh": -0.08, "parting_Al1–H2_Å": 1.78, "bonded": "Al to 3 Cu; H to 1 Cu; I to 3 Cu"}, "top": {"eV_against_the_top_on_the_structures_mesh": 0.0, "parting_Al1–H2_Å": 2.12, "bonded": "Al to 3 Cu; H to 1 Cu; I to 3 Cu"}, "after": {"eV_against_the_top_on_the_structures_mesh": -0.16, "parting_Al1–H2_Å": 3.31, "bonded": "Al to 3 Cu; H to 3 Cu; I to 2 Cu"}}, "at_the_top": {"bonds_to_the_slab_Å": {"Al1–Cu(s)": [2.35, 2.54, 2.54], "H2–Cu(s)": [1.61], "I4–Cu(s)": [2.76, 2.91, 3.01]}, "own_bonds_Å": {"Al1–I3": 2.5, "Al1–I4": 2.81}, "bader_charge_e": 0.22, "bader_charges_e": {"Al1": 1.66, "H2": -0.34, "I3": -0.68, "I4": -0.42}, "work_function_eV": {"clean": 5.02, "with_it": 5.04}, "d_band_centre_of_the_bonded_atoms_when_clean_eV": -2.44, "largest_move_of_a_slab_atom_Å": 0.09, "wavenumbers_cm-1": "414i 18 20 24 42 72 94 151 196 345 407 1410", "structure_Å": "Al1 0.00 0.00 1.95; H2 0.43 1.97 1.30; I3 -1.11 0.07 4.18; I4 2.74 -0.34 2.48; Cu(s) -1.30 -1.05 0.05; Cu(s) 1.21 -1.09 0.00; Cu(s) -0.07 1.24 -0.05; Cu(s) 3.80 -1.06 0.04; Cu(s) 2.56 1.18 0.01"}}, "notes": ["No barrier was sought between the gas and its adsorbed state."], "run_times": ["a search for a fragment's poses with the learned potential PET-MAD (68 atoms): 300 s on 16 vCPUs (AMD EPYC).", "a search for a step's saddles with the learned potential PET-MAD (68 atoms): 652 s on 16 vCPUs (AMD EPYC).", "rev-vdW-DF2 search for a saddle and its ends in our DFT code, with the learned potential PET-MAD choosing the steps, 2 runs (68 atoms): 248 to 600 s each on 16 vCPUs (AMD EPYC, Intel Xeon).", "rev-vdW-DF2 relaxation of a slab in our DFT code (64 atoms): 33 s on 16 vCPUs (AMD EPYC).", "rev-vdW-DF2 single point on a slab in our DFT code, with a search for lower electronic states, 3 runs (64 to 68 atoms): 61 to 982 s each on 16 vCPUs (AMD EPYC, Intel Xeon).", "r²SCAN+rVV10 single point on a slab in our DFT code, with a search for lower electronic states, 2 runs (64 to 68 atoms): 156 to 221 s each on 16 vCPUs (AMD EPYC).", "optB88-vdW single point on a slab in our DFT code, with a search for lower electronic states, 2 runs (64 to 68 atoms): 51 to 179 s each on 16 vCPUs (AMD EPYC, Intel Xeon).", "RPBE single point on a slab in our DFT code, with a search for lower electronic states, 2 runs (64 to 68 atoms): 42 to 50 s each on 16 vCPUs (AMD EPYC).", "searches for saddles and their ends with a learned potential, and not DFT (68 atoms): 25 s on one shared H100.", "rev-vdW-DF2 force constants of an adsorbate by finite differences in our DFT code (68 atoms): 925 s on 16 vCPUs (Intel Xeon)."]}